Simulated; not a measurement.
{"formula": "BaB2S4", "space_group": "Cccm", "property": "band gap", "method": {"name": "HSE06, without phonons or spin–orbit coupling, but for the values that name the coupling", "program": "dft", "known_error": "In our tests on 150 semiconductors to which it gave 1 to 4 eV, HSE06 missed the measured gap by 0.3 eV on average, and was up to about 1 eV too narrow in ionic ones."}, "notes": ["Coordinates of k are in the reciprocal axes of the conventional cell."], "caution": "The crystal's structure or ground state is in some doubt; see the notes after the results.", "structure": {"cell": {"a": 5.219, "b": 10.753, "c": 10.772}, "sites": [["Ba", "4a", 0, 0, 0.25], ["B", "8l", 0.0001, 0.252, 0], ["S", "8k", 0.25, 0.25, 0.133], ["S", "8l", 0.2481, 0.8832, 0]], "relaxed_in": "r²SCAN", "starting_structure": "a calculated one from the Alexandria database"}, "values": {"band_gap_eV": 3.34, "gap_type": "indirect", "valence_top_at": "Γ", "conduction_bottom_at": "zone-boundary point k = (0, 1, 0)", "least_direct_gap_eV": 3.52, "least_direct_gap_at": "zone-boundary point k = (0, 1, 0)", "band_gap_with_spin_orbit_eV": 3.31}, "ground_state": {"method": "r²SCAN", "program": "dft", "energy_above_hull_meV_per_atom": 30, "band_gap_eV": 2.61, "magnetic_order": "none"}, "notes_on_the_results": {"notes": ["The gap with spin–orbit coupling is HSE06's, less the 0.03 eV that the coupling takes from the gap in r²SCAN on this structure.", "The remaining notes are on the crystal's structure and ground state.", "The crystal lies 30 meV per atom above another structure of this formula, a measured one (COD 1510637) in space group Cc."]}, "run_times": {"this_property": ["HSE06 single point with band energies (14 atoms, 75 k-points, bands at 6 k-points): 22 s on 16 vCPUs (AMD EPYC).", "r²SCAN+SOC single point with band energies (14 atoms, 48 k-points, with a search for the band edges over many further k-points): 15 s on 16 vCPUs (AMD EPYC).", "Together these used 9.9 vCPU-minutes.", "Of these, the runs added for a study of the band edges with spin–orbit coupling (methods run: r²SCAN+SOC) used 4.0 vCPU-minutes.", "A calculation may also rest on runs that weren't added for it."]}}